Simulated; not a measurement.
{"formula": "Ca11Bi10", "space_group": "I4/mmm", "property": "surface energy and work function", "of": {"face": "(1 1 0)", "terminations": ["Ca4Bi8, with Ca4Bi at 2.19 Å beneath it as cut", "4 Ca, with Bi at 0.08 Å beneath it as cut"]}, "method": {"name": "r²SCAN+rVV10 on a slab", "program": "dft"}, "notes": ["The cut breaks 18.3 Ca–Bi (3.01 to 3.68 Å), 6.6 Ca–Ca (3.96 to 4.05 Å) and 1.3 Bi–Bi (3.18 Å) bonds per nm², for the two new faces together.", "The slab's two sides differ, so its energy and stress are their means, and any pair of numbers is in the order of the terminations.", "The slab is bare and stoichiometric. A learned potential (PET-OMat) chose its cut and starting positions, from which r²SCAN+rVV10 relaxed it, with its middle held.", "The values leave out spin–orbit coupling."], "caution": "Some of these results are doubtful; see the notes after them.", "structure": {"cell": {"a": 12.224, "c": 17.661}, "sites": [["Ca", "4e", 0, 0, 0.3354], ["Ca", "8h", 0.1618, 0.1618, 0], ["Ca", "16n", 0, 0.251, 0.1902], ["Ca", "16n", 0, 0.3414, 0.3968], ["Bi", "4d", 0, 0.5, 0.25], ["Bi", "4e", 0, 0, 0.1282], ["Bi", "8h", 0.3699, 0.3699, 0], ["Bi", "8i", 0.3473, 0, 0], ["Bi", "16m", 0.2046, 0.2046, 0.3269]], "relaxed_in": "r²SCAN+rVV10", "starting_structure": "a calculated one from the Materials Project", "slab": {"atoms": 84, "thickness_A": 17.3, "surface_cell": {"a": 12.36, "b": 12.36, "gamma": 91.2}}}, "values": {"mean_surface_energy_J_per_m2": null, "work_function_eV": null}, "ground_state": {"method": "r²SCAN+rVV10", "program": "dft", "energy_above_hull_meV_per_atom": 0, "magnetic_order": "none"}, "notes_on_the_results": {"notes": ["More than 3.5 Å below the face, neighbouring atoms move 0.5 Å against each other as the slab relaxes, so it may no longer be a piece of this crystal. So its figures are unreliable, and none is given as a value.", "The remaining notes are on the crystal's structure and ground state.", "Spin–orbit coupling takes the ground state's density of states at the Fermi level from 0.26 to 0.18 per eV per atom."], "on_the_method": {"known_error": "None applies, since it gives no value."}}, "run_times": {"this_property": ["The learned potential PET-OMat, first guess at the structure, which DFT may not use (42 atoms): 10 s on 4 vCPUs (AMD EPYC).", "The learned potential PET-OMat, screening and relaxations of candidate slabs, 4 runs: from 1.7 min (at most 112 atoms, 1 face) to 8.3 min (at most 161 atoms, 5 faces) on 16 vCPUs (AMD EPYC), summing to 18 min.", "r²SCAN+rVV10 relaxation in a fixed cell, 8 runs (84 atoms, 9 k-points, cell with vacuum): from 80 s (7 steps) to 4.8 min (6 steps) on 16 vCPUs (AMD EPYC), summing to 22 min.", "r²SCAN+rVV10 single point, 11 runs: from 97 s (42 atoms, 200 k-points) to 6.0 min (84 atoms, 25 k-points, cell with vacuum) on 16 vCPUs (AMD EPYC), summing to 32 min.", "Together these used 19 vCPU-hours.", "These runs were for 8 cuts of its faces together."]}}